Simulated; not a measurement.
{"formula": "NbCo2B", "space_group": "P2_1/c", "property": "surface energy and work function", "of": {"face": "(0 1 1)", "termination": "B, with Co at 0.14 Å beneath it as cut"}, "method": {"name": "r²SCAN on a slab", "program": "dft", "known_error": "In our r²SCAN tests on four faces of Fe and Ni, work functions were 0.25 to 1.0 eV too low, and Fe's mean surface energy matched measurement; other magnets' are untested."}, "notes": ["The slab was started in the crystal's magnetic order, and no other was tried at the face.", "The surface stress is rough: in our test on one face of a metal, it went from 0.8 to 1.9 N/m with the mesh and the thickness.", "The moments are sizes, for each element's outermost atoms, however deep those lie. Each is within a sphere whose radius is about 0.4 of its atom's shortest bond, so a change in that bond at the face changes the value by that alone.", "The slab is bare and stoichiometric. A learned potential (PET-OMat) chose its cut and starting positions, from which r²SCAN relaxed it. A reconstruction may have been missed, and no other thickness was tried.", "The remaining notes are on the crystal's structure and ground state.", "r²SCAN puts the magnetic metals Cr, Fe and Co too low in energy beside many of their compounds, so one that has been made can seem unstable, most of all where that element is among its competing phases.", "r²SCAN can give a metal moments that are too large, or that the real one lacks, and can choose the wrong order."], "values": {"surface_energy_J_per_m2": 2.83, "work_function_eV": 4.53, "tensile_surface_stress_averaged_over_directions_N_per_m": 2.3, "outer_atoms_move_out_from_slab_middle_A": {"B": -0.2}, "moment_within_spheres_of_topmost_atoms_μB": {"Co": 1.45}, "their_moment_within_spheres_in_the_crystal_μB": {"Co": 0.66}}, "structure": {"cell": {"a": 4.594, "b": 6.401, "c": 6.249, "beta": 110.29}, "sites": [["Nb", "4e", 0.1176, 0.2332, 0.0288], ["Co", "4e", 0.2845, 0.5565, 0.8466], ["Co", "4e", 0.3052, 0.5556, 0.3008], ["B", "4e", 0.4481, 0.7236, 0.6136]], "relaxed_in": "r²SCAN", "starting_structure": "a calculated one from the Materials Cloud three-dimensional crystals database, as copied in the data set Massive Atomic Diversity", "slab": {"atoms": 96, "thickness_A": 13.0, "surface_cell": {"a": 8.96, "b": 9.19, "gamma": 104.1}}}, "ground_state": {"method": "r²SCAN", "program": "dft", "energy_above_hull_meV_per_atom": 47, "magnetic_order": "antiferromagnetic"}, "notes_on_the_results": {"notes": ["The cut breaks 25.1 Nb–Co (2.63 to 2.76 Å), 15.0 Co–B (2.09 to 2.14 Å), 10.0 Co–Co (2.50 to 2.61 Å), 10.0 Nb–Nb (3.13 to 3.16 Å) and 5.0 Nb–B (2.44 Å) bonds per nm², for the two new faces together.", "Another cut of this face gives 2.84 J/m²."]}, "run_times": {"this_property": ["The learned potential PET-OMat, first guess at the structure, which DFT may not use (32 atoms): 8 s on 4 vCPUs (Intel Xeon).", "The learned potential PET-OMat, screening and relaxations of candidate slabs, 3 runs (at most 96 atoms): from 59 s (1 face) to 3.2 min (8 faces) on 16 vCPUs (AMD EPYC), summing to 5.2 min.", "r²SCAN relaxation in a fixed cell, 5 runs (spin-polarised, cell with vacuum): from 4.8 min (64 atoms, 25 k-points, 6 steps) to 21 min (96 atoms, 20 k-points, 11 steps) on 16 vCPUs (Intel Xeon), summing to 60 min.", "r²SCAN single point, 8 runs (spin-polarised): from 2.8 min (32 atoms, 588 k-points) to 12 min (64 atoms, 49 k-points, cell with vacuum) on 16 vCPUs, summing to 42 min.", "Together these used 29 vCPU-hours.", "These runs were for 5 cuts of its faces together."]}}